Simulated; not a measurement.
{"formula": "CuAl", "space_group": "C2/m", "property": "surface energy and work function", "of": {"face": "(0 0 1)", "termination": "Cu, with Al at 0.42 Å beneath it as cut"}, "method": {"name": "r²SCAN on a slab", "program": "dft", "known_error": "In our r²SCAN tests, work functions were 0.2 eV too low on average and up to 0.7 (37 faces of 16 crystals), and five elements' mean surface energies within 21% of measurement; compounds' are untested."}, "notes": ["The surface stress is rough: in our test on one face of a metal, it went from 0.8 to 1.9 N/m with the mesh and the thickness.", "The cut breaks 30.8 Cu–Al (2.65 Å), 15.4 Cu–Cu (2.61 Å) and 7.7 Al–Al (2.69 Å) bonds per nm², for the two new faces together.", "The slab is bare and stoichiometric. A learned potential (PET-OMat) chose its cut and starting positions, from which r²SCAN relaxed it. A reconstruction may have been missed, and no other thickness was tried.", "The remaining notes are on the crystal's structure and ground state.", "A crystal with this formula and space group has been made, but this one began from another, predicted structure, and needn't have the same arrangement of atoms."], "values": {"surface_energy_J_per_m2": 1.26, "work_function_eV": 4.65, "tensile_surface_stress_averaged_over_directions_N_per_m": 2.6, "outer_atoms_move_out_from_slab_middle_A": {"Cu": -0.14}}, "structure": {"cell": {"a": 9.453, "b": 2.748, "c": 4.421, "beta": 114.21}, "sites": [["Cu", "4i", 0.1305, 0, 0.3019], ["Al", "4i", 0.382, 0, 0.1982]], "relaxed_in": "r²SCAN", "starting_structure": "a calculated one from the Alexandria database", "slab": {"atoms": 16, "thickness_A": 16.1, "surface_cell": {"a": 2.75, "b": 4.92, "gamma": 73.8}}}, "ground_state": {"method": "r²SCAN", "program": "dft", "energy_above_hull_meV_per_atom": 66, "magnetic_order": "none"}, "notes_on_the_results": {"notes": ["Another cut of this face gives 1.17 J/m².", "The remaining notes are on the crystal's structure and ground state.", "The crystal lies 66 meV per atom above another structure of this formula, a measured one (COD 9017528) in space group C2/m too but with its atoms arranged differently."]}, "run_times": {"this_property": ["The learned potential PET-OMat, first guess at the structure, which DFT may not use (4 atoms): 7 s on 4 vCPUs (AMD EPYC).", "The learned potential PET-OMat, screening and relaxations of candidate slabs, 3 runs (at most 112 atoms): from 35 s (1 face) to 1.9 min (12 faces) on 16 vCPUs (AMD EPYC), summing to 3.0 min.", "r²SCAN relaxation in a fixed cell, 5 runs (16 atoms, cell with vacuum): from 12 s (126 k-points, 5 steps) to 23 s (112 k-points, 4 steps) on 16 vCPUs (AMD EPYC), summing to 86 s.", "r²SCAN single point, 8 runs: from 13 s (4 atoms, 3,740 k-points) to 36 s (16 atoms, 220 k-points, cell with vacuum) on 16 vCPUs (AMD EPYC), summing to 2.9 min.", "Together these used 2.0 vCPU-hours.", "These runs were for 5 cuts of its faces together."]}}